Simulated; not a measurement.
{"formula": "SrAgScTe3", "space_group": "Cmcm", "property": "refractive index and optical absorption", "method": {"name": "r²SCAN+rVV10 by independent particles, moved to HSE06's gap, without excitons, local fields, phonons or spin–orbit coupling", "program": "dft", "known_error": "In our tests on 54 crystals with direct gaps over 1.2 eV, it missed the refractive index measured below the gap by 3% on average, while Abbe numbers were about a quarter too high, and absorption near the edge was often only half the measured."}, "notes": ["If p, d or f levels of Te form a band edge, spin–orbit coupling mixes them, which can brighten a weak or forbidden transition, though not one that parity forbids, and can shrink the spread between polarisations.", "The onsets share the error of HSE06's gap. In our tests on 80 compounds of Cu or Ag, HSE06 missed the measured gap by 0.35 eV on average, and was usually too narrow.", "The remaining notes are on the crystal's structure and ground state.", "r²SCAN+rVV10 puts Cu's and Ag's filled d levels too high, so such a compound's gap is typically 0.6 to 1.1 eV too narrow, and can close.", "With spin–orbit coupling a gap in r²SCAN+rVV10 is usually too narrow, so it needn't be nearer the real one than the gap without."], "caution": "Some of these results are doubtful; see the notes after them.", "structure": {"cell": {"a": 4.32, "b": 14.438, "c": 11.081}, "sites": [["Ag", "4c", 0, 0.4674, 0.25], ["Sr", "4c", 0, 0.7619, 0.25], ["Sc", "4a", 0, 0, 0], ["Te", "4c", 0, 0.0862, 0.25], ["Te", "8f", 0, 0.3611, 0.0456]], "relaxed_in": "r²SCAN+rVV10", "starting_structure": "a calculated one from the Alexandria database"}, "values": {"refractive_index_at_long_wavelengths": 3.02, "electronic_permittivity": 9.12, "refractive_index_at_589_nm": 3.76, "refractive_index_at_589_nm_by_polarisation": {"along a": 3.64, "along b": 3.48, "along c": 4.13}, "birefringence_at_long_wavelengths": 0.114, "birefringence_at_589_nm": 0.646, "abbe_number": null, "onset_of_direct_absorption_at_1_per_μm_eV": 1.38, "onset_above_band_gap_eV": 0.3, "onset_of_direct_absorption_at_10_per_μm_eV": 2.16, "direct_absorption_at_589_nm_per_μm": 7.0, "efficiency_of_an_ideal_solar_cell_0.5_μm_thick_by_direct_absorption_percent": 23.1}, "ground_state": {"method": "r²SCAN+rVV10", "program": "dft", "energy_above_hull_meV_per_atom": 36, "magnetic_order": "none"}, "notes_on_the_results": {"notes": ["Every transition is moved up by 0.49 eV, which makes the least direct gap 1.33 eV, as in HSE06. The band gap in HSE06 is 1.08 eV, and without phonons nothing is absorbed between the two.", "The transition across r²SCAN+rVV10's least direct gap, at Γ, is weak: its Kane energy 2|p|²/m is 0.36 eV, as a mean over polarisations (1.1 along a, 0.00 along b and 0.00 along c). The first transition at that point whose mean Kane energy is 1 eV or more lies 1.13 eV higher.", "Some polarisation reaches 1 per μm at 1.34 eV, and at 1.96 eV all of them do, a spread of 0.62 eV. By axis, it is first reached at 1.34 eV along a, 1.70 eV along b and 1.96 eV along c.", "Up to 8 eV, the mean ε₂, smoothed by 0.1 eV, has peaks of 9.4 at 3.1 eV and 11 at 4.6 eV.", "Light of 589 nm lies above the direct gap, so the index there is the real part of a complex one, which we haven't tested and which can change fast with the wavelength. The mean index rises by 0.1655 from 656 to 486 nm, for an Abbe number of 16.7, which doesn't count, since the crystal absorbs at or near those wavelengths.", "Sunlight (AM1.5G) offers 44.5 mA/cm² above the band gap of 1.08 eV, of which a film 500 nm thick on a mirror, with no reflection at its front, absorbs 32.0 by direct transitions. With only the radiative loss of a perfect absorber with that gap, a film's efficiency would be 23.1%.", "Spin–orbit coupling, which is left out, narrows the least direct gap by 0.24 eV, and may move the onsets by as much. The absorption at 589 nm could then be much stronger.", "The remaining notes are on the crystal's structure and ground state.", "The crystal lies 36 meV per atom above another structure of this formula, one from OQMD in space group Pnma."]}, "run_times": {"this_property": ["HSE06 single point with band energies (12 atoms, 81 k-points, bands at 6 k-points): 60 s on 16 vCPUs (Intel Xeon).", "HSE06 single point (12 atoms, 81 k-points): 20 s on 16 vCPUs (AMD EPYC).", "r²SCAN+rVV10 single point with independent-particle optics (12 atoms, 96 k-points, 170 bands, k·p interpolation between the k-points): 2.8 min on 4 vCPUs (Intel Xeon).", "r²SCAN+rVV10 single point with independent-particle optics (12 atoms, 96 k-points, 1 k-point for the optics, 40 empty bands): 67 s on 4 vCPUs (Intel Xeon).", "Together these used 37 vCPU-minutes."]}}